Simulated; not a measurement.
{"formula": "Pt3Ge2", "space_group": "Pnma", "property": "relaxed structure and formation energy", "method": {"name": "r²SCAN", "program": "our DFT code", "known_error": "On alloys and other crystals with few anions or none in our tests, it missed measured formation enthalpies by 0.05 eV per atom and volumes by 1.5% on average. Its competing phases and elements may have used one too. Put on one zero, their energies agreed within 0.13 meV per atom in nine of ten, but about one magnetic run in fifty ended in another state."}, "notes": ["A learned potential took the relaxation's first steps, and DFT finished it. No distortion of lower symmetry was looked for, except any that an order of spins or orbitals brings, so the crystal may be unstable against one.", "The values with spin–orbit coupling rest on a further run, with no atom moved. All the others leave it out. In our tests on six compounds, our DFT code and VASP differed by 0.01 eV per atom on average in the coupling's effect on the formation energy.", "The hull is built from a list of measured and predicted phases of these elements, in the same method. Most of those were relaxed by a learned potential and then loosely by DFT, which in a few left the potential's cell as it was.", "In our tests the cohesive energies of 22 transition metals missed by 0.4 eV per atom on average, and a compound carries its elements' errors in proportion.", "The states at the Fermi level are averaged over about 0.1 eV.", "A label such as Pt1 counts that element's sites, in the structure's order.", "The formation energy is relative to fcc Pt and diamond Ge."], "structure": {"cell": {"a": 12.304, "b": 7.576, "c": 6.913}, "sites": [["Pt", "4c", 0.2152, 0.25, 0.1515], ["Pt", "4c", 0.2169, 0.25, 0.5936], ["Pt", "8d", 0.0889, 0.5593, 0.1272], ["Pt", "8d", 0.0911, 0.5583, 0.6241], ["Ge", "4c", 0.0063, 0.25, 0.1271], ["Ge", "4c", 0.0088, 0.25, 0.6216], ["Ge", "8d", 0.2462, 0.0243, 0.8744]], "relaxed_in": "r²SCAN", "before_relaxation": {"source": "a measured one from the Crystallography Open Database", "space_group": "Pnma", "cell": {"a": 12.24, "b": 7.549, "c": 6.854}, "sites": [["Pt", "4c", 0.216, 0.25, 0.157], ["Pt", "4c", 0.218, 0.25, 0.59], ["Pt", "8d", 0.089, 0.559, 0.127], ["Pt", "8d", 0.091, 0.559, 0.623], ["Ge", "4c", 0.007, 0.25, 0.127], ["Ge", "4c", 0.011, 0.25, 0.622], ["Ge", "8d", 0.244, 0.031, 0.875]]}}, "values": {"formation_energy_eV_per_atom": -0.439, "energy_above_hull_meV_per_atom": 5, "cohesive_energy_eV_per_atom": 5.4, "band_gap_eV": 0.0, "states_at_fermi_level_per_eV_per_atom": 0.3, "unenhanced_sommerfeld_coefficient_mJ_per_K2_per_mol_of_atoms": 0.71, "density_g_per_cm3": 15.06, "volume_Å3_per_atom": 16.11, "magnetic_order": "none", "formation_energy_with_spin_orbit_eV_per_atom": -0.401, "band_gap_with_spin_orbit_eV": 0.0, "states_at_fermi_level_with_spin_orbit_per_eV_per_atom": 0.32, "dimensions_of_bonding": 3, "is_polar": false, "nearest_neighbours_Å": {"Pt–Ge": 2.55}, "neighbours": {"Pt1, Pt2, Pt3 and Pt4": "5 Ge at 2.55 to 2.68 Å and 5 Pt at 2.80 to 3.06 Å", "Ge1 and Ge2": "7 Pt at 2.55 to 2.58 Å", "Ge3": "8 Pt at 2.60 to 2.68 Å [distorted cube]"}, "shortest_distances_of_other_pairs_Å": {"Ge–Ge": 3.42}, "lowest_mixture_of_other_formulas": [{"formula": "Pt2Ge", "space_group": "I4/mmm", "share_of_atoms": 0.6, "formation_energy_eV_per_atom": -0.428, "structure_is_by_analogy": true}, {"formula": "PtGe", "space_group": "Pnma", "share_of_atoms": 0.4, "formation_energy_eV_per_atom": -0.471, "structure_is_from": "the Materials Project"}], "energy_above_that_mixture_meV_per_atom": 5}, "measured": ["Measured at an unlisted temperature: a = 12.240 Å, b = 7.549 Å and c = 6.854 Å (Heinrich and Schubert, Journal of the Less-Common Metals 45, 125, 1976; COD 1540066). The relaxed volume is 1.8% larger. In the measured cell, the relaxed fractional coordinates put every atom within 0.06 Å of its measured place.", "Measured: volume 15.83 Å³/atom (diffraction)."], "notes_on_the_results": {"notes": ["Another structure of this formula, one from the Materials Project in space group Cmcm, lies 4 meV per atom above the crystal, which counts as a tie, and has nearly the same volume.", "The relaxed crystal is itself among the listed phases, one from the Materials Project, and the Materials Project or the COD lists a sample in its space group.", "No lower state came from starting with parallel spins."]}, "run_times": {"relaxation_and_ground_state": ["The learned potential PET-MAD, first guess at the structure, which DFT may not use (40 atoms): 15 s on 4 vCPUs (AMD EPYC).", "Our DFT code, r²SCAN single point, 5 runs (40 atoms): from 17 s (75 k-points, light settings) to 43 s (75 k-points, spin-polarised, light settings) on 16 vCPUs (AMD EPYC), summing to 2.5 min.", "Our DFT code, r²SCAN relaxation, 2 runs (40 atoms): 37 s (72 k-points, 6 steps) and 75 s (150 k-points, 4 steps) on 16 vCPUs (AMD EPYC).", "Our DFT code, r²SCAN single point with band energies (40 atoms, 72 k-points, bands at 102 k-points): 83 s on 16 vCPUs (AMD EPYC).", "Our DFT code, r²SCAN single point with density of states (40 atoms, 32 k-points, 256-point k-mesh for the density of states): 41 s on 16 vCPUs (AMD EPYC).", "Our DFT code, r²SCAN+SOC single point with density of states (40 atoms, 32 k-points, 256-point k-mesh for the density of states): 3.4 min on 16 vCPUs (AMD EPYC).", "Together these used 2.6 vCPU-hours."]}}